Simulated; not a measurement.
{"formula": "HgInGaTe4", "space_group": "I-4", "property": "spin–orbit splittings at the band edges", "method": {"name": "r²SCAN with spin–orbit coupling", "program": "dft", "known_error": "In our tests on 11 semiconductors with no atom heavier than tellurium, r²SCAN's split-off energies were typically 5% under the measured ones (in Carrier and Wei, arXiv:cond-mat/0403409), while its gaps are usually too narrow, and its spin splittings have had only one test against measurement (Sakano et al., arXiv:1205.3005)."}, "notes": ["The bands, and so the gap, were made self-consistent with spin–orbit coupling, with no atom moved.", "The remaining notes are on the crystal's structure and ground state.", "Without spin–orbit coupling, a narrow gap in r²SCAN+rVV10 of a compound of Sb, Te, Hg or Tl can be too wide as well as too narrow.", "With spin–orbit coupling a gap in r²SCAN+rVV10 is usually too narrow, so it needn't be nearer the real one than the gap without."], "values": {"r²SCAN_gap_without_the_coupling_eV": 1.08, "r²SCAN_gap_with_the_coupling_eV": 0.81, "valence_top_at": "Γ", "conduction_bottom_at": "Γ", "valence_split_off_energy_eV": 0.81, "valence_spin_splitting_meV": 0, "valence_spin_splitting_coefficient_α_eV_Å": 0.11, "conduction_spin_splitting_meV": 0, "conduction_spin_splitting_coefficient_α_eV_Å": 0.24}, "structure": {"cell": {"a": 6.18, "c": 12.177}, "sites": [["Hg", "2a", 0, 0, 0], ["In", "2c", 0, 0.5, 0.25], ["Ga", "2b", 0, 0, 0.5], ["Te", "8g", 0.2076, 0.2623, 0.6336]], "relaxed_in": "r²SCAN+rVV10", "starting_structure": "a calculated one from the Open Quantum Materials Database"}, "ground_state": {"method": "r²SCAN+rVV10", "program": "dft", "energy_above_hull_meV_per_atom": 0, "magnetic_order": "none"}, "notes_on_the_results": {"notes": ["Without the coupling, the valence edge at Γ has three levels within 105 meV. With it, the second pair of levels there lies 78 meV lower than the first, and the third 857 meV lower. That fits one threefold level which the crystal field has split, with a split-off energy of 813 meV, though the levels' orbitals weren't examined.", "Without the coupling, the conduction edge isn't a threefold level that lies clear of the other bands, so it gets no split-off energy.", "Spins at the valence edge: the band's two branches lie within 1 meV of each other. Near Γ they part by 2αk, with a linear coefficient α of 0.11 eV Å across [0 0 1] and next to nothing along it. The two branches carry next to no spin.", "Spins at the conduction edge: the band's two branches lie within 1 meV of each other. Near Γ they part by 2αk, with a linear coefficient α of 0.24 eV Å across [0 0 1] and next to nothing along it. The spins turn the opposite way to k as k goes round the point, in Dresselhaus's pattern. Their component along any one axis makes up at most 50% of their squared length, with each direction of k weighted by its splitting squared. Rashba's pattern makes up 0% of the spins' squared length, with the same weights."]}, "run_times": {"this_property": ["r²SCAN single point, 2 runs (7 atoms): 8 s (36 k-points) and 19 s (200 k-points) on 4 vCPUs (Intel Xeon).", "r²SCAN single point with band energies, 2 runs (7 atoms, 36 k-points): 17 s (bands at 23 k-points) and 26 s (bands at 62 k-points) on 4 vCPUs (AMD EPYC).", "r²SCAN+SOC single point with band energies (7 atoms, 36 k-points, with a search for the band edges over many further k-points): 36 s on 16 vCPUs (Intel Xeon).", "Together these used 14 vCPU-minutes."]}}